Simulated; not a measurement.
{"material": "CuZn(110) on TiSi₂(111) (C54 structure)", "family": "metal films on silicides and a germanide", "design": {"metal": "CuZn(110)", "substrate": "TiSi2(111)"}, "interface": "CuZn(110) on TiSi₂(111) (C54 structure)", "metal_structure": "caesium chloride", "model": "A clean film on a clean face, at 0 K. It is strained to a common cell with at least six of its atoms to a layer, and never to a smaller one or a multiple of that, even where the two lattices match, so it usually meets the face at many different sites. The work of adhesion is the work to part them, or twice the metal's surface energy if that is less. The contact angle follows from it by the Young–Dupré equation.", "method": "r²SCAN+rVV10 with PAW at 450 eV, in the DFT code. The learned potential PET-MAD searched for the face's reconstruction and the film's placing, and DFT relaxed the lowest that it found, with the ceramic's lower half held and the film's outer layers rigid. There is no dipole correction. Each material's crystal and surface energy, and an insulator's band edges, were calculated once beforehand, and aren't among this design's timed runs.", "check_against_measurements": {"summary": "No measurement of wetting was found for these crystals, so the values are unchecked. On insulating oxides and halides, the same method's changes were 0.73 J/m² off, against 0.84 for predicting none.", "properties": {}}, "known_limit": "The work to part is the strained film's, while the metal's surface energy is the unstrained one. The contact angle, the cap on the work of adhesion and any interface energy therefore mix the two, and may be biased where the strain changes the film's area by over 5%, as it does in this cell. The size of that bias wasn't calculated.", "warnings": ["The film is perfectly ordered, and none of its elements is let gather at a face. Its contact angle is only formal."], "work_of_adhesion_J_per_m2": 2.33, "work_to_part_J_per_m2": 2.33, "work_to_part_before_sides_relax_J_per_m2": 3.05, "work_to_part_by_PET_MAD_J_per_m2": 2.03, "given_back_as_sides_relax_J_per_m2": {"film": 0.43, "ceramic": 0.3}, "contact_angle_degrees": 64, "metal_surface_energy_J_per_m2": 1.61, "ceramic_surface_energy_mean_of_both_faces_J_per_m2": 1.87, "first_layer_above_highest_ceramic_atom_angstrom": 1.49, "first_layer_to_nearest_ceramic_atom": {"Cu–Si": {"least_angstrom": 2.27, "mean_angstrom": 2.34, "film_atoms": 4, "film_atoms_near_the_least": 4, "near_means_within_angstrom": 0.35}, "Cu–Ti": {"least_angstrom": 2.98, "mean_angstrom": 3.05, "film_atoms": 4, "film_atoms_near_the_least": 4, "near_means_within_angstrom": 0.35}, "Zn–Si": {"least_angstrom": 2.35, "mean_angstrom": 2.47, "film_atoms": 4, "film_atoms_near_the_least": 4, "near_means_within_angstrom": 0.35}, "Zn–Ti": {"least_angstrom": 2.81, "mean_angstrom": 2.99, "film_atoms": 4, "film_atoms_near_the_least": 3, "near_means_within_angstrom": 0.35}}, "in_the_top_angstrom_of_a_cell_of_the_bare_face": "2 Si and 1 Ti", "area_angstrom2": 44.9, "film_principal_strains": [0.0074, -0.0669], "angle_as_laid_between_film_shortest_in_plane_bond_and_face_shortest_repeat_degrees": 29.7, "k_mesh": [5, 3, 1], "crystals": ["TiSi₂ is indexed in Fddd, with a = 4.771 Å, b = 8.210 Å, c = 8.514 Å, as DFT relaxed it. It started from the Crystallography Open Database's entry 1532210, which PET-MAD relaxed first.", "CuZn is indexed in Pm-3m, with a = 2.906 Å, as DFT relaxed it. It started from the Crystallography Open Database's entry 9008814, which PET-MAD relaxed first."], "structure_relaxed_by_PET_MAD": {"cell_angstrom": [[1.198, 4.73, 0.0], [-9.495, 0.0, 0.0], [0.0, 0.0, 29.232]], "elements": ["Si", "Si", "Si", "Si", "Ti", "Ti", "Ti", "Ti", "Si", "Si", "Si", "Si", "Si", "Si", "Si", "Si", "Ti", "Ti", "Ti", "Ti", "Si", "Si", "Si", "Si", "Si", "Si", "Si", "Si", "Ti", "Ti", "Ti", "Ti", "Si", "Si", "Si", "Si", "Zn", "Zn", "Zn", "Zn", "Cu", "Cu", "Cu", "Cu", "Zn", "Zn", "Zn", "Zn", "Cu", "Cu", "Cu", "Cu", "Zn", "Zn", "Zn", "Zn", "Cu", "Cu", "Cu", "Cu", "Zn", "Zn", "Zn", "Zn", "Cu", "Cu", "Cu", "Cu"], "positions_angstrom": [[-3.672, 2.64, 5.5], [-8.419, 2.64, 5.5], [-2.392, 0.714, 6.138], [-7.14, 0.714, 6.138], [-1.236, 2.984, 6.47], [-5.983, 2.984, 6.47], [-0.063, 0.208, 7.251], [-4.811, 0.208, 7.251], [-3.605, 2.415, 7.841], [-8.353, 2.415, 7.841], [-1.215, 4.353, 8.609], [-5.963, 4.353, 8.609], [-1.292, 1.83, 8.888], [-6.039, 1.83, 8.888], [-3.648, 3.791, 9.843], [-8.396, 3.791, 9.843], [-3.618, 1.25, 10.164], [-8.366, 1.25, 10.164], [-1.248, 3.16, 11.082], [-6.0, 3.174, 11.082], [-1.213, 0.622, 11.402], [-5.962, 0.642, 11.395], [-3.575, 2.556, 12.346], [-8.318, 2.587, 12.372], [-3.68, 0.081, 12.604], [-8.434, 0.106, 12.616], [-1.26, 1.994, 13.432], [-6.01, 1.973, 13.469], [-0.066, 4.208, 13.931], [-4.813, 4.19, 13.827], [-3.687, 1.34, 14.826], [-8.425, 1.399, 14.841], [-2.527, 3.555, 15.009], [-7.097, 3.57, 14.986], [-1.325, 1.348, 15.732], [-6.081, 1.042, 15.797], [-10.966, 4.508, 17.26], [-8.187, 6.751, 17.504], [-14.013, 3.405, 16.714], [-15.245, 7.294, 17.573], [-10.783, 7.017, 17.526], [-8.505, 4.268, 16.724], [-13.045, 5.842, 17.658], [-15.772, 4.934, 17.61], [-11.737, 6.37, 19.71], [-9.098, 7.858, 19.598], [-14.415, 5.484, 19.666], [-17.109, 4.056, 19.582], [-9.543, 5.456, 19.252], [-16.599, 6.44, 19.678], [-12.48, 4.04, 19.35], [-13.648, 7.839, 19.357], [-11.038, 4.763, 21.677], [-8.365, 5.945, 21.677], [-13.712, 3.58, 21.677], [-15.187, 7.128, 21.677], [-10.439, 7.128, 21.677], [-8.964, 3.58, 21.677], [-13.113, 5.945, 21.677], [-15.786, 4.763, 21.677], [-11.776, 6.537, 23.732], [-9.103, 7.719, 23.732], [-14.45, 5.354, 23.732], [-17.123, 4.172, 23.732], [-9.702, 5.354, 23.732], [-16.524, 6.537, 23.732], [-12.375, 4.172, 23.732], [-13.85, 7.719, 23.732]]}, "structure_relaxed_by_DFT": {"cell_angstrom": [[1.198, 4.73, 0.0], [-9.495, 0.0, 0.0], [0.0, 0.0, 29.232]], "elements": ["Si", "Si", "Si", "Si", "Ti", "Ti", "Ti", "Ti", "Si", "Si", "Si", "Si", "Si", "Si", "Si", "Si", "Ti", "Ti", "Ti", "Ti", "Si", "Si", "Si", "Si", "Si", "Si", "Si", "Si", "Ti", "Ti", "Ti", "Ti", "Si", "Si", "Si", "Si", "Zn", "Zn", "Zn", "Zn", "Cu", "Cu", "Cu", "Cu", "Zn", "Zn", "Zn", "Zn", "Cu", "Cu", "Cu", "Cu", "Zn", "Zn", "Zn", "Zn", "Cu", "Cu", "Cu", "Cu", "Zn", "Zn", "Zn", "Zn", "Cu", "Cu", "Cu", "Cu"], "positions_angstrom": [[-3.672, 2.64, 5.5], [-8.419, 2.64, 5.5], [-2.392, 0.714, 6.138], [-7.14, 0.714, 6.138], [-1.236, 2.984, 6.47], [-5.983, 2.984, 6.47], [-0.063, 0.208, 7.251], [-4.811, 0.208, 7.251], [-3.605, 2.415, 7.841], [-8.353, 2.415, 7.841], [-1.215, 4.353, 8.609], [-5.963, 4.353, 8.609], [-1.292, 1.83, 8.888], [-6.039, 1.83, 8.888], [-3.648, 3.791, 9.843], [-8.396, 3.791, 9.843], [-3.618, 1.25, 10.164], [-8.366, 1.25, 10.164], [-1.26, 3.172, 11.072], [-6.013, 3.176, 11.072], [-1.222, 0.634, 11.414], [-5.974, 0.646, 11.4], [-3.595, 2.559, 12.328], [-8.339, 2.595, 12.355], [-3.674, 0.067, 12.615], [-8.423, 0.103, 12.626], [-1.255, 2.004, 13.471], [-6.001, 1.974, 13.492], [-0.079, 4.206, 13.92], [-4.815, 4.178, 13.846], [-3.691, 1.321, 14.83], [-8.426, 1.412, 14.862], [-2.501, 3.527, 15.071], [-7.098, 3.586, 14.986], [-1.323, 1.274, 15.75], [-6.061, 0.985, 15.799], [-10.954, 4.508, 17.292], [-8.202, 6.705, 17.489], [-14.071, 3.317, 16.607], [-15.277, 7.211, 17.514], [-10.795, 7.035, 17.495], [-8.513, 4.207, 16.72], [-13.034, 5.799, 17.636], [-15.762, 4.855, 17.576], [-11.754, 6.404, 19.677], [-9.098, 7.835, 19.556], [-14.412, 5.517, 19.635], [-17.128, 4.005, 19.52], [-9.567, 5.441, 19.284], [-16.614, 6.385, 19.642], [-12.464, 4.066, 19.382], [-13.628, 7.877, 19.226], [-11.042, 4.758, 21.637], [-8.368, 5.94, 21.637], [-13.715, 3.575, 21.637], [-15.19, 7.123, 21.637], [-10.443, 7.123, 21.637], [-8.968, 3.575, 21.637], [-13.116, 5.94, 21.637], [-15.79, 4.758, 21.637], [-11.779, 6.532, 23.692], [-9.106, 7.714, 23.692], [-14.453, 5.349, 23.692], [-17.126, 4.166, 23.692], [-9.705, 5.349, 23.692], [-16.527, 6.532, 23.692], [-12.379, 4.166, 23.692], [-13.854, 7.714, 23.692]]}, "run_times": ["search of a film's placings with PET-MAD (68 atoms): 89 s on 16 vCPUs (AMD EPYC).", "r²SCAN+rVV10 relaxation of a slab, 5 runs (32 to 68 atoms): 44 to 329 s each on 16 vCPUs (AMD EPYC, Intel Xeon)."]}